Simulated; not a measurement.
{"formula": "C8H20ClCrNO3", "space_group": "C2", "property": "orbital make-up of the electronic states", "method": {"name": "r²SCAN+rVV10, with Löwdin's projections of the states", "program": "our DFT code", "known_error": "In our tests on 61 crystals, our DFT code and VASP agreed within 0.05 eV on a centre and 1 point on a share nine times in ten, but another choice of orbitals often changes a share by 10 to 60% of itself, and typically moves a centre by 0.1 eV, or by 0.3 for an early metal's d and 0.7 for a metal's p."}, "notes": ["Our DFT code projects the states on free atoms' orbitals, made orthogonal by Löwdin's method, and our own script averages over energy, so counts and shares are approximate.", "A shell's centre is the mean energy of the middle 80% of its filled states, over all its element's atoms, and its marks are the means around their 10% and 90% points. Its count includes its share of the bonds, so a formally empty shell has one too.", "Energies are from the valence-band top, and states are counted down to −12 eV. A shell may have gaps between its marks, so its centre is a mean and needn't be a level. Weight in a distant band can pull a mark far out, and the centre too.", "The shares of the highest filled and the lowest empty state are means over any states that are degenerate with them. Those within 0.3 eV can differ, since a flatter band nearby can outweigh that state.", "The rest of the states lies in shells that aren't named, such as most elements' outer s, or in no orbital, as between the atoms. Most metals' empty p shells aren't projected on, so their neighbours' counts and shares take in part of that weight.", "The remaining notes are on the crystal's structure and ground state.", "In a crystal of molecules, the gap in r²SCAN+rVV10 was typically 35 to 45% narrower than by G₀W₀ in our tests."], "caution": "Some of these results are doubtful; see the notes after them.", "structure": {"cell": {"a": 11.32, "b": 7.731, "c": 13.96, "beta": 112.09}, "sites": [["N", "2a", 0, 0.0021, 0], ["N", "2b", 0, 0.4389, 0.5], ["H", "4c", 0.015, 0.7525, 0.3299], ["H", "4c", 0.0206, 0.0985, 0.4228], ["H", "4c", 0.0225, 0.0514, 0.2131], ["H", "4c", 0.0418, 0.8102, 0.9111], ["H", "4c", 0.058, 0.258, 0.3469], ["H", "4c", 0.0645, 0.4623, 0.6616], ["H", "4c", 0.0805, 0.7754, 0.4655], ["H", "4c", 0.076, 0.1841, 0.9277], ["H", "4c", 0.1115, 0.797, 0.0852], ["H", "4c", 0.1321, 0.8793, 0.2561], ["H", "4c", 0.128, 0.6155, 0.6009], ["H", "4c", 0.1197, 0.2146, 0.0616], ["H", "4c", 0.1448, 0.6216, 0.4029], ["H", "4c", 0.1422, 0.2631, 0.5839], ["H", "4c", 0.1743, 0.0643, 0.2031], ["H", "4c", 0.1794, 0.1329, 0.4354], ["H", "4c", 0.1892, 0.4162, 0.5112], ["H", "4c", 0.2234, 0.9248, 0.9638], ["H", "4c", 0.1991, 0.6188, 0.985], ["H", "4c", 0.2258, 0.4687, 0.9011], ["Cr", "4c", 0.2345, 0.972, 0.7487], ["C", "4c", 0.0415, 0.8856, 0.0941], ["C", "4c", 0.0405, 0.5509, 0.5963], ["C", "4c", 0.0576, 0.6822, 0.4024], ["C", "4c", 0.0952, 0.9786, 0.1968], ["C", "4c", 0.0892, 0.1974, 0.4228], ["C", "4c", 0.1089, 0.1181, 0.002], ["C", "4c", 0.1137, 0.3272, 0.509], ["C", "4c", 0.233, 0.0242, 0.0216], ["O", "4c", 0.1817, 0.8178, 0.7978], ["O", "4c", 0.1871, 0.1558, 0.773], ["O", "4c", 0.1937, 0.9446, 0.6268], ["Cl", "4c", 0.0581, 0.4677, 0.1794]], "relaxed_in": "r²SCAN+rVV10", "starting_structure": "a measured one from the Crystallography Open Database"}, "values": {"filled_shells": {"N 2p": {"electrons_per_atom": 3.0, "centre_eV": -5.74, "lower_mark_eV": -10.1, "upper_mark_eV": -2.0}, "H 1s": {"electrons_per_atom": 0.7, "centre_eV": -4.06, "lower_mark_eV": -9.1, "upper_mark_eV": -1.8}, "Cr 3d": {"electrons_per_atom": 4.0, "centre_eV": -3.07, "lower_mark_eV": -3.7, "upper_mark_eV": -2.5}, "C 2p": {"electrons_per_atom": 3.1, "centre_eV": -3.68, "lower_mark_eV": -7.2, "upper_mark_eV": -1.9}, "O 2p": {"electrons_per_atom": 4.6, "centre_eV": -1.66, "lower_mark_eV": -3.4, "upper_mark_eV": -0.1}, "Cl 3p": {"electrons_per_atom": 5.4, "centre_eV": -1.56, "lower_mark_eV": -3.0, "upper_mark_eV": -0.4}}, "shares_within_0.3_eV_of_the_valence_band_top_percent": {"O 2p": 97, "C 2p": 2, "H 1s": 1, "the rest": 1}, "shares_within_0.3_eV_of_the_conduction_band_bottom_percent": {"Cr 3d": 53, "O 2p": 38, "Cl 3p": 3, "H 1s": 1, "C 2p": 1, "the rest": 4}, "shares_of_the_highest_filled_state_percent": {"O 2p": 96, "C 2p": 2, "H 1s": 1, "the rest": 1}, "shares_of_the_lowest_empty_state_percent": {"Cr 3d": 53, "O 2p": 37, "Cl 3p": 3, "H 1s": 2, "C 2p": 1, "the rest": 5}}, "ground_state": {"method": "r²SCAN+rVV10", "program": "our DFT code", "energy_above_hull_meV_per_atom": 167, "magnetic_order": "none"}, "notes_on_the_results": {"notes": ["What a shell has below the lowest energy that is counted, as in the 2s bands of N, O and F, is left out, so its count can be short. That limit may run through a band here, so the marks and centres of N 2p may depend on it.", "The remaining notes are on the crystal's structure and ground state.", "Its volume ends 10% smaller than in the measured structure from which it began. The calculation leaves out thermal and zero-point expansion."]}, "run_times": {"this_property": ["Our DFT code, r²SCAN+rVV10 single point with density of states (68 atoms, 4×4×4 k-mesh, 9×9×9 k-mesh for the density of states): 8.8 min on 16 vCPUs (Intel Xeon)."]}}